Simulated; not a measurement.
{"formula": "Cs3LiTh3Te8", "space_group": "R-3m", "property": "electric field gradients and quadrupole couplings", "method": {"name": "r²SCAN+rVV10", "program": "dft", "known_error": "In our tests on 74 crystals, 83 quadrupole couplings of various elements lay typically 10% from the measured ones, and within 25% four times in five, though small ones can be far off."}, "notes": ["The gradients are for atoms at rest. Vzz is the tensor's principal value of largest size. A coupling is the size of eQVzz/h, for the isotope's tabulated quadrupole moment Q (Stone, IAEA, INDC(NDS)-0833, 2021). A site's number counts its element's sites in the structure's order.", "Spin–orbit coupling is left out, which can move the gradients at and beside Th and Te. In our tests it moved some heavy elements' by next to nothing, and Bi's in Bi₂Se₃ by over half.", "We haven't compared a gradient at Th with measurement, so the known error doesn't cover it.", "The remaining notes are on the crystal's structure and ground state.", "The gap in r²SCAN+rVV10 is typically 20 to 30% too narrow, by our tests."], "values": {"sites": {"Cs": {"Vzz_1e21_V_per_m2": -8.1, "asymmetry": 0.77, "isotope": "133Cs", "quadrupole_coupling_size_MHz": 0.671, "highest_NQR_line_MHz": 0.135}, "Li": {"Vzz_1e21_V_per_m2": 0.01, "asymmetry": 0.0, "Vzz_axis": "along c", "isotope": "7Li", "quadrupole_coupling_size_MHz": 0.01, "highest_NQR_line_MHz": 0.005}, "Th": {"Vzz_1e21_V_per_m2": 16.1, "asymmetry": 0.07, "isotope": "229Th", "quadrupole_coupling_size_MHz": 1207, "highest_NQR_line_MHz": 362}, "Te1": {"Vzz_1e21_V_per_m2": -0.4, "asymmetry": 0.0}, "Te2": {"Vzz_1e21_V_per_m2": -3.48, "asymmetry": 0.5}}}, "structure": {"cell": {"a": 9.112, "c": 26.836}, "sites": [["Cs", "9d", 0.5, 0, 0.5], ["Li", "3a", 0, 0, 0], ["Th", "9e", 0.5, 0, 0], ["Te", "6c", 0, 0, 0.2666], ["Te", "18h", 0.1631, 0.8369, 0.6032]], "relaxed_in": "r²SCAN+rVV10", "starting_structure": "a calculated one from the Alexandria database"}, "ground_state": {"method": "r²SCAN+rVV10", "program": "dft", "energy_above_hull_meV_per_atom": 74, "magnetic_order": "none"}, "run_times": {"this_property": ["r²SCAN+rVV10 single point with electric field gradients (15 atoms, 4×4×4 k-mesh): 31 s on 4 vCPUs (AMD EPYC)."]}}